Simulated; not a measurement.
{"material": "amorphous SiO₂/largely crystalline HfO₂ with an oxide layer of 50% Ge and 50% Tl", "family": "dipole layers between amorphous silica and largely crystalline hafnia", "design": {"dopant": "Tl", "codopant": "Ge", "share": 50}, "added_cations_1e14_per_cm2": {"Ge": 3.63, "Tl": 3.63}, "method": "Learned potentials made this structure. NEP89 quenched the two films, and PET-MAD relaxed them, and then, with every mass set to 25 u, melted the middle of the stack at 5000 K, held it at 3200 K for 4.5 ps, cooled it to 1400 K in 9 ps and then to 100 K, and relaxed it. r²SCAN at 500 eV (PAW, Γ point, dipole correction) then relaxed it for up to 12 steps, towards 0.12 eV/Å. Atoms tagged 0 stayed where the potentials put them, and those tagged 2 moved as one body. The undoped stacks' and crystalline oxides' values were calculated beforehand in the DFT code, with the same PAW files. A threshold shift is the vacuum step of a blank, which is the same stack with a layer of HfO₂, less this stack's.", "check_against_measurements": "This method missed its check: for six elements, differences between mean shifts were 0.32 V off, where 0.25 was allowed and predicting no change gives 0.44. That supports a large change's direction, and not its size. The other quantities are unchecked. No measured shift was compared for Ge. No measured shift was compared for Tl.", "limits": "There is no silicon channel, gate metal or fixed charge, and the layer was put at the interface by hand. The potentials have no explicit long-range electrostatics. PET-MAD's energies favour large dipoles more than r²SCAN's do, so it probably exaggerates differences between layers. The slab's free faces can set its gap. The melt's height is fixed by an assumed volume for each oxide, which the added thickness mostly repeats.", "note": "This is one small glass. Its step scatters from glass to glass by 0.6 to 1.2 V, depending on the layer, so only the mean of many is a prediction. A state's shares are as the DFT code divides it among the atoms, and another division would give other shares.", "zero_of_the_shifts": "The blank only adds HfO₂ to HfO₂, which should shift nothing, yet its vacuum step lies 0.26 ± 0.05 V from that of the stack with no layer, for an unknown cause. So the zero of these shifts is unsure by about that much, and those from the blank were mostly more negative than the measured ones.", "threshold_shift_of_all_cells_V": {"mean": -0.809, "standard_error": 0.084, "cells": 128, "mean_from_the_stack_with_no_layer": -0.544}, "r2SCAN": {"vacuum_step_hafnia_less_silica_eV": -1.7, "slab_gap_eV": 3.777, "highest_filled_state_shares": {"Si": 0.01, "O": 0.65, "Hf": 0.03, "Ge": 0.0, "Tl": 0.31}, "lowest_empty_state_shares": {"Si": 0.0, "O": 0.44, "Hf": 0.25, "Ge": 0.06, "Tl": 0.24}, "threshold_shift_V": -0.132, "largest_force_left_eV_per_angstrom": 0.104, "dopants": {"Ge": {"effective_coordination_number": 4.14, "oxygen_bond_angstrom": 1.773, "share_of_its_oxygens_on_Si": 0.14, "share_of_its_oxygens_on_Hf": 0.71}, "Tl": {"effective_coordination_number": 4.55, "oxygen_bond_angstrom": 2.74, "share_of_its_oxygens_on_Si": 0.47, "share_of_its_oxygens_on_Hf": 0.47}}, "Si_O_Si_bridges": 46, "oxygens_on_one_Si": 5, "O_O_bonds": 0}, "structure_from_the_learned_potentials": {"cell_angstrom": [10.5, 10.5, 29.0], "elements": "Si O O O O Si O Si O O O O O O O O Si O O O O Si Si O Si Si Si Si O O O O O O O O O Si O O O Si Si O O O Si O Si Si Si Si O O Si O O O O O O O Si Si O O Si Si O Si O O Hf O O O Hf O O Hf O Hf Hf Hf O O O Hf Hf Hf O O O O O O O O O O O Hf O Hf Hf O O O Hf Hf O Hf O Hf O O O O O Hf Hf O O O O O Hf O O O O Hf Hf O Hf O O O O O O O Hf Hf Ge Tl Ge Tl Tl O O O O O Ge Tl O O O O Ge O", "tags": "111110011001101000000000011101110111111111001001100110110110101100000001212111111121211212121212122122221121111111212222212221112212211122221222111111111111111111", "positions_angstrom": [[2.708, 0.349, 11.117], [6.812, 4.997, 13.27], [1.651, 2.734, 16.589], [2.356, 10.014, 12.435], [4.087, 0.034, 10.338], [8.188, 0.898, 6.756], [1.486, 5.811, 5.108], [2.886, 2.559, 13.075], [0.206, 7.593, 11.245], [5.612, 6.841, 7.104], [10.018, 4.666, 8.367], [8.018, 3.122, 9.742], [1.941, 6.063, 12.531], [2.063, 1.444, 7.728], [8.673, 8.882, 10.363], [3.98, 1.221, 5.779], [5.26, 0.381, 6.35], [0.76, 6.857, 7.423], [5.217, 0.581, 7.95], [10.128, 4.132, 5.86], [8.543, 2.496, 7.083], [6.962, 6.324, 7.903], [1.515, 7.2, 6.017], [6.756, 0.891, 5.944], [4.861, 9.972, 9.058], [1.56, 6.761, 11.046], [9.278, 2.247, 10.39], [8.77, 0.535, 12.726], [9.312, 0.175, 5.782], [3.31, 8.003, 13.944], [8.086, 5.367, 10.987], [2.951, 7.652, 11.135], [3.102, 7.544, 6.23], [9.575, 9.625, 12.636], [5.819, 3.986, 11.127], [2.817, 1.918, 11.579], [6.257, 9.422, 9.67], [10.282, 3.247, 13.178], [1.572, 0.044, 9.994], [10.23, 1.621, 9.203], [6.433, 5.338, 9.07], [5.328, 4.659, 12.519], [1.259, 4.335, 5.821], [4.125, 8.691, 8.365], [1.483, 5.807, 9.743], [7.865, 5.227, 7.037], [2.407, 1.551, 6.097], [8.503, 7.218, 12.647], [8.223, 5.6, 12.566], [0.943, 5.465, 8.244], [9.067, 4.085, 7.116], [7.726, 9.152, 9.087], [4.199, 3.626, 13.132], [0.387, 9.993, 7.647], [9.338, 8.307, 11.713], [9.59, 1.725, 13.471], [1.448, 0.438, 5.401], [8.469, 1.073, 11.226], [9.503, 4.788, 13.124], [7.754, 7.709, 8.335], [10.16, 3.068, 11.467], [8.077, 10.421, 8.102], [7.095, 4.384, 10.186], [3.315, 7.049, 12.644], [0.643, 8.482, 5.464], [5.111, 9.277, 6.025], [0.287, 9.986, 6.024], [4.492, 8.036, 6.908], [2.027, 2.975, 5.364], [0.948, 0.635, 8.648], [1.867, 4.512, 7.324], [0.905, 9.611, 15.299], [8.591, 9.732, 22.354], [5.91, 8.512, 14.94], [4.71, 9.726, 23.84], [6.218, 6.123, 19.763], [10.238, 0.81, 19.741], [3.801, 4.3, 18.337], [3.643, 1.043, 18.265], [2.421, 9.732, 18.528], [1.347, 7.919, 18.2], [5.268, 7.828, 19.814], [0.756, 0.971, 23.451], [2.612, 9.952, 14.415], [7.476, 0.984, 22.071], [9.07, 6.236, 19.808], [3.378, 9.549, 16.348], [6.007, 0.978, 23.464], [4.621, 8.032, 16.455], [3.348, 6.217, 22.36], [3.552, 9.818, 20.251], [1.901, 9.719, 23.878], [9.619, 1.09, 16.203], [4.71, 6.22, 23.842], [1.054, 6.292, 20.142], [1.902, 6.216, 23.879], [3.143, 1.403, 14.192], [7.155, 6.232, 23.892], [1.905, 2.717, 23.878], [1.295, 4.64, 18.308], [4.76, 4.476, 21.877], [0.758, 7.969, 23.455], [4.756, 0.974, 21.879], [0.757, 4.469, 23.454], [2.293, 2.682, 18.529], [9.532, 9.173, 17.789], [4.713, 2.728, 23.833], [3.535, 6.379, 16.587], [5.215, 4.387, 19.736], [10.38, 7.933, 19.722], [8.36, 1.126, 18.677], [4.843, 0.972, 19.85], [3.74, 6.212, 20.203], [10.372, 4.581, 19.759], [10.003, 0.983, 21.867], [3.644, 2.694, 20.281], [10.007, 7.977, 21.871], [4.76, 7.968, 21.882], [9.96, 9.732, 23.825], [6.007, 4.479, 23.466], [8.593, 6.232, 22.36], [3.862, 8.083, 18.433], [7.478, 7.98, 22.074], [7.156, 2.73, 23.886], [7.153, 9.73, 23.884], [8.837, 9.556, 20.17], [2.548, 6.227, 18.55], [9.99, 3.572, 15.015], [2.229, 0.969, 22.063], [9.962, 6.227, 23.833], [8.805, 3.098, 20.252], [8.591, 2.733, 22.356], [3.346, 9.72, 22.361], [0.932, 9.677, 20.069], [7.566, 9.727, 18.328], [6.773, 4.045, 18.072], [10.005, 4.48, 21.871], [2.234, 7.967, 22.07], [7.478, 4.486, 22.076], [2.23, 4.468, 22.065], [0.824, 2.636, 19.938], [9.964, 2.728, 23.827], [6.009, 7.976, 23.469], [3.346, 2.72, 22.356], [9.95, 9.859, 16.175], [4.384, 4.106, 15.977], [7.176, 9.671, 15.045], [0.741, 5.964, 14.967], [7.409, 2.658, 15.188], [6.121, 9.837, 19.741], [9.437, 3.436, 17.798], [4.644, 6.126, 12.544], [1.086, 0.794, 18.218], [7.409, 0.278, 13.651], [10.426, 2.666, 16.439], [8.0, 6.043, 17.317], [1.444, 3.304, 13.358], [6.949, 0.067, 16.563], [6.326, 8.112, 17.825], [8.756, 8.935, 15.263], [7.809, 2.822, 18.814], [6.222, 2.476, 19.805]]}, "structure_after_r2SCAN": {"cell_angstrom": [10.5, 10.5, 29.0], "elements": "Si O O O O Si O Si O O O O O O O O Si O O O O Si Si O Si Si Si Si O O O O O O O O O Si O O O Si Si O O O Si O Si Si Si Si O O Si O O O O O O O Si Si O O Si Si O Si O O Hf O O O Hf O O Hf O Hf Hf Hf O O O Hf Hf Hf O O O O O O O O O O O Hf O Hf Hf O O O Hf Hf O Hf O Hf O O O O O Hf Hf O O O O O Hf O O O O Hf Hf O Hf O O O O O O O Hf Hf Ge Tl Ge Tl Tl O O O O O Ge Tl O O O O Ge O", "tags": "111110011001101000000000011101110111111111001001100110110110101100000001212111111121211212121212122122221121111111212222212221112212211122221222111111111111111111", "positions_angstrom": [[2.739, 0.397, 11.086], [6.927, 5.081, 13.228], [2.173, 2.823, 16.432], [2.414, 10.07, 12.41], [4.111, 0.035, 10.336], [8.188, 0.898, 6.756], [1.486, 5.811, 5.108], [3.055, 2.626, 12.972], [0.323, 7.634, 11.145], [5.612, 6.841, 7.104], [10.018, 4.666, 8.367], [8.128, 3.176, 9.678], [2.14, 6.19, 12.452], [2.063, 1.444, 7.728], [8.714, 8.909, 10.335], [3.98, 1.221, 5.779], [5.26, 0.381, 6.35], [0.76, 6.857, 7.423], [5.217, 0.581, 7.95], [10.128, 4.132, 5.86], [8.543, 2.496, 7.083], [6.962, 6.324, 7.903], [1.515, 7.2, 6.017], [6.756, 0.891, 5.944], [4.861, 9.972, 9.058], [1.685, 6.821, 10.96], [9.384, 2.327, 10.34], [8.996, 0.596, 12.642], [9.312, 0.175, 5.782], [3.719, 8.104, 13.698], [8.188, 5.411, 10.953], [3.075, 7.717, 10.947], [3.102, 7.544, 6.23], [9.786, 9.685, 12.507], [5.998, 3.915, 11.121], [2.92, 1.97, 11.49], [6.261, 9.414, 9.667], [10.474, 3.316, 13.105], [1.574, 0.071, 10.002], [10.273, 1.667, 9.143], [6.462, 5.359, 9.093], [5.482, 4.704, 12.43], [1.259, 4.335, 5.821], [4.125, 8.691, 8.365], [1.545, 5.796, 9.719], [7.865, 5.227, 7.037], [2.407, 1.551, 6.097], [8.661, 7.269, 12.602], [8.352, 5.657, 12.529], [0.943, 5.465, 8.244], [9.067, 4.085, 7.116], [7.73, 9.154, 9.079], [4.32, 3.729, 13.052], [0.387, 9.993, 7.647], [9.468, 8.35, 11.639], [9.832, 1.772, 13.388], [1.448, 0.438, 5.401], [8.596, 1.155, 11.184], [9.607, 4.814, 13.102], [7.754, 7.709, 8.335], [10.287, 3.155, 11.392], [8.077, 10.421, 8.102], [7.206, 4.411, 10.157], [3.552, 7.135, 12.428], [0.643, 8.482, 5.464], [5.111, 9.277, 6.025], [0.287, 9.986, 6.024], [4.492, 8.036, 6.908], [2.027, 2.975, 5.364], [0.948, 0.635, 8.648], [1.867, 4.512, 7.324], [1.401, 9.495, 15.236], [9.264, 9.789, 22.211], [6.406, 8.495, 14.83], [5.384, 9.782, 23.697], [6.855, 6.166, 19.614], [10.858, 0.878, 19.595], [4.422, 4.36, 18.19], [4.252, 1.102, 18.103], [3.023, 9.797, 18.372], [1.953, 7.969, 18.061], [5.893, 7.864, 19.675], [1.43, 1.028, 23.308], [3.029, 9.981, 14.302], [8.149, 1.04, 21.928], [9.698, 6.288, 19.728], [3.908, 9.583, 16.214], [6.681, 1.035, 23.321], [5.16, 8.076, 16.361], [4.022, 6.274, 22.217], [4.165, 9.894, 20.102], [2.575, 9.776, 23.735], [10.193, 1.104, 16.054], [5.384, 6.277, 23.698], [1.692, 6.349, 20.002], [2.576, 6.273, 23.736], [3.388, 1.465, 14.065], [7.829, 6.289, 23.749], [2.579, 2.774, 23.734], [1.914, 4.692, 18.178], [5.434, 4.533, 21.733], [1.432, 8.026, 23.312], [5.43, 1.03, 21.736], [1.431, 4.526, 23.311], [2.894, 2.741, 18.361], [10.094, 9.161, 17.657], [5.387, 2.785, 23.69], [4.075, 6.44, 16.446], [5.847, 4.426, 19.58], [11.006, 7.988, 19.579], [8.968, 1.156, 18.529], [5.448, 1.022, 19.701], [4.387, 6.264, 20.059], [10.998, 4.632, 19.626], [10.677, 1.04, 21.724], [4.278, 2.748, 20.126], [10.681, 8.034, 21.728], [5.434, 8.025, 21.739], [10.634, 9.789, 23.682], [6.681, 4.536, 23.323], [9.267, 6.289, 22.217], [4.456, 8.144, 18.322], [8.152, 8.037, 21.931], [7.83, 2.787, 23.743], [7.827, 9.787, 23.74], [9.472, 9.616, 20.039], [3.156, 6.279, 18.423], [10.339, 3.607, 14.933], [2.903, 1.026, 21.92], [10.635, 6.284, 23.69], [9.444, 3.125, 20.121], [9.265, 2.79, 22.212], [4.02, 9.776, 22.218], [1.547, 9.74, 19.91], [8.165, 9.76, 18.233], [7.392, 4.093, 17.959], [10.679, 4.537, 21.727], [2.908, 8.024, 21.927], [8.152, 4.542, 21.932], [2.904, 4.525, 21.922], [1.468, 2.694, 19.795], [10.637, 2.785, 23.684], [6.683, 8.033, 23.326], [4.02, 2.777, 22.213], [10.451, 9.87, 16.05], [4.861, 4.179, 15.791], [7.634, 9.685, 14.971], [1.045, 6.065, 14.85], [7.812, 2.64, 15.197], [6.734, 9.883, 19.63], [10.044, 3.46, 17.704], [4.832, 6.166, 12.245], [1.68, 0.861, 18.063], [7.677, 0.315, 13.599], [10.95, 2.705, 16.294], [8.587, 6.116, 17.249], [1.636, 3.397, 13.225], [7.471, 0.092, 16.485], [6.925, 8.144, 17.707], [9.236, 8.992, 15.124], [8.434, 2.858, 18.687], [6.856, 2.501, 19.664]]}, "run_times": ["melt and quench of 2 cells with the learned potential PET-MAD, 64 runs (162 atoms): 2,270 to 5,699 s each on 4 vCPUs (AMD EPYC, Intel Xeon).", "r²SCAN relaxation, 128 runs (162 atoms): 89 to 699 s each on 16 vCPUs (AMD EPYC, Intel Xeon).", "HSE06 single point, 4 runs (162 atoms): 408 to 1,136 s each on 16 vCPUs (AMD EPYC, Intel Xeon)."]}